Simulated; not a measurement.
{"formula": "LaFe2Ga", "space_group": "Pmma", "property": "plasma frequency and Fermi velocity", "method": {"name": "r²SCAN", "program": "The DFT code and BoltzTraP2 26.3.1", "known_error": "In our tests on 28 metals, its plasma frequencies missed the measured ones by 13% in the median and were mostly too high, most of all in the magnets Fe and FeSn, at 1.7 and 2.6 times the measured."}, "notes": ["BoltzTraP2 interpolated the bands from 1533 irreducible k-points. The sums over the Fermi surface are at 300 K, without spin–orbit coupling. The plasma frequency is Drude's, unscreened. All electrons are taken to have one mean free path λ, which isn't calculated. Correlations that make electrons heavier are left out.", "These are the figures of the magnetic order that is given, and can change much with that order.", "The remaining notes are on the crystal's structure and ground state.", "r²SCAN puts the magnetic metals Cr, Fe and Co too low in energy beside many of their compounds, so one that has been made can seem unstable, most of all where that element is among its competing phases.", "r²SCAN can give a metal moments that are too large, or that the real one lacks, and can choose the wrong order."], "caution": "The crystal's structure or ground state is in some doubt; see the notes after the results.", "structure": {"cell": {"a": 5.176, "b": 4.007, "c": 7.266}, "sites": [["La", "2e", 0.25, 0, 0.3274], ["Fe", "2b", 0, 0.5, 0], ["Fe", "2e", 0.25, 0, 0.9167], ["Ga", "2f", 0.25, 0.5, 0.6988]], "relaxed_in": "r²SCAN", "starting_structure": "a calculated one from the Alexandria database"}, "values": {"plasma_frequency_eV": 3.29, "rms_fermi_velocity_1e5_m_per_s": 3.69, "resistivity_times_mean_free_path_1e-16_ohm_m2": 19.3, "lowest_plasma_frequency_eV": 2.91, "highest_plasma_frequency_eV": 3.5, "resistivity_times_mean_free_path_along_best_axis_1e-16_ohm_m2": 17.3, "resistivity_times_mean_free_path_along_worst_axis_1e-16_ohm_m2": 23.8, "spin_polarisation_of_current_percent": 59}, "ground_state": {"method": "r²SCAN", "program": "dft", "energy_above_hull_meV_per_atom": 92, "magnetic_order": "ferromagnetic", "kind_of_order_is_decided_in_this_method": false}, "notes_on_the_results": {"notes": ["The plasma frequency is 3.50 eV along b, 3.43 along a and 2.91 along c, with a root mean square of 3.29.", "The resistivity times λ is 17.3 × 10⁻¹⁶ Ω m² along a, 17.9 along b and 23.8 along c, with a harmonic mean of 19.3.", "The mean plasma frequency is 2.93 eV for the majority spin and 1.49 eV for the minority spin, which add in squares. In these sums the two spins have 0.28 and 0.29 states per eV and atom, with root-mean-square velocities of 4.71 and 2.34 × 10⁵ m/s. With one relaxation time, the current's spin polarisation is 59%, in favour of the majority spin.", "The remaining notes are on the crystal's structure and ground state.", "The magnetic order is undecided, since the lowest states are too close to rank with confidence."]}, "run_times": {"this_property": ["r²SCAN single point with band energies, 9 runs (8 atoms, 576 k-points, spin-polarised): from 22 s (bands at 96 k-points) to 44 s (bands at 585 k-points) on 16 vCPUs (AMD EPYC), summing to 4.7 min.", "BoltzTraP2, band interpolation and Boltzmann transport, 4 runs (8 atoms, 13 bands): from 5 s (96 irreducible k-points) to 17 s (1,533 irreducible k-points) on 4 vCPUs (Intel Xeon), summing to 36 s.", "Together these used 77 vCPU-minutes."]}}